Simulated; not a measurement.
{"formula": "CeMgPt", "space_group": "P-62m", "property": "a calculation that gave no result", "of": {"calculation": "small strains"}, "method": {"name": "small strains, for the crystal as relaxed in r²SCAN", "program": "The DFT code for the ground state"}, "notes": ["The remaining notes are on the crystal's structure and ground state.", "r²SCAN leaves the 4f electron of trivalent Ce at the Fermi level, which can make an insulator a metal. A partly filled 4f shell has several states in r²SCAN, and a calculation can end in one that is up to 0.1 eV per atom above the lowest.", "r²SCAN can give a metal moments that are too large, or that the real one lacks, and can choose the wrong order."], "caution": "The crystal's structure or ground state is in some doubt; see the notes after the results.", "structure": {"cell": {"a": 7.594, "c": 4.099}, "sites": [["Ce", "3f", 0.4158, 0, 0], ["Mg", "3g", 0.7637, 0, 0.5], ["Pt", "1a", 0, 0, 0], ["Pt", "2d", "1/3", "2/3", 0.5]], "relaxed_in": "r²SCAN", "starting_structure": "a measured one from the Crystallography Open Database"}, "ground_state": {"method": "r²SCAN", "program": "dft", "energy_above_hull_meV_per_atom": 0, "magnetic_order": "ferromagnetic", "kind_of_order_is_decided_in_this_method": false}, "notes_on_the_results": {"notes": ["A strained cell's electrons did not reach self-consistency.", "The remaining notes are on the crystal's structure and ground state.", "The magnetic order is undecided, since the lowest states are too close to rank with confidence."]}, "run_times": {"this_calculation": ["r²SCAN relaxation in a fixed cell for the elastic constants, with its SCF unconverged, 4 runs (18 atoms, 264 k-points, spin-polarised): 22 to 40 min each on 16 vCPUs (AMD EPYC), summing to 2.2 h."]}}